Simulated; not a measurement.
{"title": "Selective deposition: the packing of a layer of PhPO₃H₂ [phenylphosphonic acid] on bare TiN(100)", "series": [{"series": "Selective deposition: a layer of PhPO₃H₂ [phenylphosphonic acid] on each surface", "what_changes": "the surface"}, {"series": "Selective deposition: a layer of each inhibitor on bare TiN(100)", "what_changes": "the inhibitor"}], "layer": "a layer of PC₆H₆O₃ from PhPO₃H₂, held by O–Ti bonds", "equation": "PhPO₃H₂ → PC₆H₆O₃* + ½ H₂", "notation": "A star marks what is bound to the surface.", "method": {"slab": "The slab was cut from the bulk crystal, with 4 atomic layers. The lowest 2 are held at the bulk's places. Its pattern was then repeated in a wider cell. For this record DFT relaxed all but the 80 held atoms of the slab's 160 (Ti₈₀N₈₀), in a periodic cell of 13.36 by 13.36 Å at 90° (1.78 nm²) that is 27.5 Å high.", "dft": "Plane-wave PAW DFT, with a cutoff of 540 eV (around which the plane waves fade out), a 2×2 mesh of k-points shifted from Γ by 0.5 and 0.5 of a step, Gaussian smearing of 0.2 eV and a dipole correction. Each gas is one molecule in a box, at the same cutoff. Structures were converged on r²SCAN+rVV10's own forces, nearly always to 0.04 eV/Å, and to 0.1 unless a doubt says otherwise, by our optimiser, in which a learned potential only chooses the next point. Each energy is then a single point with a search for lower electronic states, magnetic ones included. The values in optB88-vdW, rev-vdW-DF2 and RPBE are such single points on r²SCAN+rVV10's structures, and not those methods' own minima or saddles. RPBE has no dispersion term, so can put a state that dispersion binds, as it does a large adsorbed molecule, far too high.", "form": "Its form is the product of a first reaction on the clean face: scission of its O–H bond at the face's N. Our rule on r²SCAN+rVV10's rates picked it as the likeliest to last, of the forms that were calculated. The hydrogen that it leaves on the face is taken to go as H₂, with no barrier calculated. The fragment may well go on to lose more, which this layer leaves out.", "search": "Molecules were added one at a time, from 885 starts in all, which the potential PET-MAD (PET-MAD-S 1.6, learned from r²SCAN without spin), with D3(BJ) added, relaxed and ranked. The molecules could change their sites, and evenly spaced starts were tried too. The best were also annealed from 450 K with a second learned potential. At each listed coverage DFT took a few steps from the best few of each search, and relaxed the lowest. A lower packing may exist.", "lower_forms": "In r²SCAN+rVV10, a start from the packing of an inhibitor with other tails found the cell with 8 molecules 0.28 eV lower. DFT relaxed each such form, in which molecules or protons have moved, and perhaps some of the face's own atoms and bonds. The energies below are the lowest forms', but the structures, their other properties and the run times are the first search's. The energy of taking one molecule from the full layer, or of filling its hole, doesn't use that other inhibitor's packing."}, "known_errors": ["This method's transition states missed our check against measurements: r²SCAN+rVV10 put 18 of 19, mostly of small molecules on silicon and metals, lower against the gas than experiments do, and was off by 0.38 eV on average (76% of their mean size, or 3.7 decades in a rate at 250 °C), and rev-vdW-DF2 by 0.30 eV (59%). A second check judged r²SCAN+rVV10's mean errors by pass marks that we fixed beforehand. Its measurements are mostly of small molecules, and its desorptions mostly of weakly bound ones, near 200 K. The 55 free-energy barriers to desorption from metals were 22% off, mostly too high, which passes, but is no better than guessing one value for all (rev-vdW-DF2 was 30% off, mostly too low, and misses). Without Au and Ag r²SCAN+rVV10's error is 32%, which would miss. The 31 on bare oxides and graphite were 18% off, which passes (rev-vdW-DF2 was 29% off, and misses). The 20 prefactors of desorption were 1.5 decades off, mostly too high, which only just passes, but is no better than guessing one value for all. The 16 free-energy barriers to a first reaction on metals were 26% off, mostly too low, which misses (rev-vdW-DF2 was 26% off, mostly too low, and misses). The 14 free-energy barriers to a layer's decomposition on metals were 51% off, mostly too high, which misses, and is no better than guessing one value for all (rev-vdW-DF2 was 50% off, and misses). The worst was four times too high, in a perfect layer that left its fragments no free site, and 3 more layers gave no value. The 10 chances that a precursor reacts at a collision were 4.2 decades off, too high in 8, which misses, and is no better than guessing one value for all (rev-vdW-DF2 was 4.0 decades off, too high in 8, and misses). About half of those references are our estimates from the dose that saturates a face, whereas the calculation is for its best site. The 12 chances that H₂ or CH₄ reacts at a collision with a metal were 1.6 decades off, too high in 12, which passes (rev-vdW-DF2 was 1.0 decades off, too high in 10, and passes). The 43 full layers' densities were 27% off, which misses. On metals the outcome was right for 42 of 43 molecules that react on heating, and 18 of 27 that leave whole, which misses. Another 5 of its slowest cases hadn't ended. No rate was checked for a precursor of Mo, Ru or Hf, on a native oxide, or for any precursor on a layer.", "Of 30 random early layers that were searched again, twice as hard and from another seed, 28 (nine on conductors) were compared in r²SCAN+rVV10, as the other two had since been given another form. The full layer's count changed in 10 (36%), by one molecule in seven and by two in three, so its density is rough. At the same coverage the mean energy of adding moved by 0.05 eV on average (4% of its mean size), either way. The first molecule's moved by over 0.1 eV in five, and by 0.69 eV (32%) at most.", "Every molecule takes one form, that of the first on the clean face, and counts only if it lies about as close to the face as that. Later reactions, such as further bonds to the face or cross-links, are left out, as are the barriers to adding each molecule. The cell holds a whole number of molecules, so the density comes in steps of 0.56 per nm². A real layer has disorder and gaps that so small a cell can't show.", "Energies are electronic ones, extrapolated to no smearing, with no zero-point, thermal or entropy terms and no spin–orbit coupling. They hold for this slab and coverage, and the slab's size wasn't varied for this case.", "These are calculated steps on ideal slabs, and no forecast of whether or where a film grows, even where the methods agree. A rule that we built on such steps called 22 of 50 published cases of selective deposition rightly (44%), where always saying “no selectivity” gets 25."], "doubts": ["Some of these results are doubtful; see the notes after them."], "coverages": {"about": "An energy of adding is the equation's, for each molecule that was added since the row before, and is negative where that is favourable. Heights are those of each molecule's top atom above the clean face's four highest heavy atoms. The hidden share and the widest opening (a circle's diameter) are of the molecules' van der Waals spheres, seen from straight above. The spacing is the mean distance to the nearest molecule's foot. Charges are Bader's, for each molecule's largest fragment. All but the energies are r²SCAN+rVV10's.", "in_order": [{"molecules": 0, "per_nm2": 0.0, "dipole_e_Å": -0.25, "work_function_eV": 2.81}, {"molecules": 1, "per_nm2": 0.6, "energy_of_adding_eV": {"r²SCAN+rVV10": -3.61, "rev-vdW-DF2": -3.14, "optB88-vdW": -3.41, "RPBE": -1.42}, "bonds_to_the_face": {"O–Ti": {"for_each_molecule": 2.0, "mean_Å": 2.1}}, "heights_Å": [4.5], "spacing_Å": 13.4, "hidden_share": 0.26, "widest_opening_Å": 10.1, "charge_e": -0.82, "dipole_e_Å": -0.28, "work_function_eV": 2.82}, {"molecules": 2, "per_nm2": 1.1, "bonds_to_the_face": {"O–Ti": {"for_each_molecule": 2.0, "mean_Å": 2.11}}, "heights_Å": [4.5, 4.5], "spacing_Å": 6.6, "hidden_share": 0.52, "widest_opening_Å": 6.2, "charge_e": -0.82, "dipole_e_Å": -0.3, "work_function_eV": 2.83}, {"molecules": 3, "per_nm2": 1.7, "bonds_to_the_face": {"O–Ti": {"for_each_molecule": 2.0, "mean_Å": 2.09}}, "heights_Å": [4.3, 4.4, 4.6], "spacing_Å": 4.8, "hidden_share": 0.75, "widest_opening_Å": 4.8, "charge_e": -0.79, "dipole_e_Å": -0.38, "work_function_eV": 2.9}, {"molecules": 4, "per_nm2": 2.2, "bonds_to_the_face": {"O–Ti": {"for_each_molecule": 2.0, "mean_Å": 2.08}}, "heights_Å": [4.4, 4.5, 6.2, 7.1], "spacing_Å": 4.5, "hidden_share": 0.87, "widest_opening_Å": 2.1, "charge_e": -0.76, "dipole_e_Å": -0.43, "work_function_eV": 2.95}, {"molecules": 5, "per_nm2": 2.8, "bonds_to_the_face": {"O–Ti": {"for_each_molecule": 2.0, "mean_Å": 2.07}}, "heights_Å": [4.3, 4.6, 7.5, 7.6, 7.6], "spacing_Å": 4.0, "hidden_share": 0.93, "widest_opening_Å": 1.4, "charge_e": -0.75, "dipole_e_Å": -0.35, "work_function_eV": 2.86}, {"molecules": 6, "per_nm2": 3.4, "bonds_to_the_face": {"O–Ti": {"for_each_molecule": 2.0, "mean_Å": 2.07}}, "heights_Å": [7.1, 7.1, 7.4, 7.5, 7.5, 7.5], "spacing_Å": 4.3, "hidden_share": 0.95, "widest_opening_Å": 0.8, "charge_e": -0.74, "dipole_e_Å": -0.14, "work_function_eV": 2.64}, {"molecules": 7, "per_nm2": 3.9, "bonds_to_the_face": {"O–Ti": {"for_each_molecule": 2.0, "mean_Å": 2.06}}, "heights_Å": [7.2, 7.4, 7.6, 7.6, 7.7, 7.8, 7.9], "spacing_Å": 4.3, "hidden_share": 0.98, "widest_opening_Å": 0.7, "charge_e": -0.72, "dipole_e_Å": -0.4, "work_function_eV": 2.9}, {"molecules": 8, "per_nm2": 4.5, "is": "the full layer", "bonds_to_the_face": {"O–Ti": {"for_each_molecule": 2.0, "mean_Å": 2.06}}, "heights_Å": [7.3, 7.6, 7.8, 7.9, 7.9, 8.0, 8.0, 8.1], "spacing_Å": 4.2, "hidden_share": 0.99, "widest_opening_Å": 0.8, "charge_e": -0.7, "dipole_e_Å": -0.33, "work_function_eV": 2.82}, {"molecules": 9, "per_nm2": 5.0, "is": "one more than the full layer", "bonds_to_the_face": {"O–Ti": {"for_each_molecule": 2.0, "mean_Å": 2.06}}, "heights_Å": [7.8, 8.0, 8.0, 8.0, 8.0, 8.1, 8.1, 8.1, 8.3], "spacing_Å": 4.2, "hidden_share": 1.0, "widest_opening_Å": 0.4, "charge_e": -0.7, "dipole_e_Å": -0.32, "work_function_eV": 2.8}]}, "full_layer": {"criterion": "By our own criterion the layer is full once further molecules would each gain over 2.0 eV less than the first, on average. That is, roughly and within bounds of our own, how much more weakly a molecule could bind and still be taken up and stay at 200 °C.", "molecules": 8, "per_nm2": 4.5, "count_by_each_method_among_the_listed_coverages": {"r²SCAN+rVV10": 8, "rev-vdW-DF2": 8, "optB88-vdW": 8, "RPBE": 7}}, "values": [{"quantity": "the energy of adding the first molecule", "eV": {"r²SCAN+rVV10": -3.61, "rev-vdW-DF2": -3.14, "optB88-vdW": -3.41, "RPBE": -1.42}, "agreement": "The slab's 3 methods with dispersion agree on the sign, and span 0.47 eV, or 13% of r²SCAN+rVV10's value. RPBE, without dispersion, has the same sign as r²SCAN+rVV10."}, {"quantity": "the mean energy of adding a molecule, up to the full layer", "eV": {"r²SCAN+rVV10": -3.52, "rev-vdW-DF2": -3.08, "optB88-vdW": -3.44, "RPBE": -1.13}, "agreement": "The slab's 3 methods with dispersion agree on the sign, and span 0.44 eV, or 12% of r²SCAN+rVV10's value. RPBE, without dispersion, has the same sign as r²SCAN+rVV10."}], "notes": ["On a 3×3 mesh of k-points, r²SCAN+rVV10 moves the first molecule's energy by -0.06 eV (2%).", "On a 3×3 mesh of k-points, r²SCAN+rVV10 moves the full layer's mean energy by -0.02 eV (1%).", "optB88-vdW's values are less sure, since the program warned of the cell with 7 molecules, the cell with 8 molecules, the cell with 9 molecules and the layer with a hole (density in vacuum).", "rev-vdW-DF2's values are less sure, since the program warned of the cell with 7 molecules, the cell with 8 molecules, the cell with 9 molecules and the layer with a hole (density in vacuum).", "RPBE's values are less sure, since the program warned of the cell with 5 molecules, the cell with 6 molecules, the cell with 7 molecules, the cell with 8 molecules, the cell with 9 molecules and the layer with a hole (density in vacuum)."], "structure": {"about": "The full layer as r²SCAN+rVV10 relaxed it, in Å, without the hydrogens on carbon. The vacuum lies along +z.", "cell_in_the_plane": [[13.36, 0.0], [0.0, 13.36]], "molecules": ["O 9.42 14.45 14.46; P 9.75 13.21 15.32; O 10.63 12.24 14.51; O 8.48 12.51 15.86; C 10.48 13.70 16.88; C 9.72 13.61 18.05; C 10.28 13.99 19.27; C 11.58 14.47 19.33; C 12.33 14.57 18.16; C 11.79 14.16 16.95; H 8.12 11.83 15.22", "O 10.77 5.17 14.42; P 11.08 3.94 15.26; O 11.96 2.94 14.47; O 9.78 3.23 15.73; C 11.80 4.39 16.83; C 13.02 5.06 16.92; C 13.50 5.46 18.16; C 12.79 5.17 19.32; C 11.59 4.47 19.24; C 11.10 4.08 18.00; H 9.54 2.41 15.19", "O 8.04 10.57 14.37; P 8.12 9.26 15.16; O 9.08 8.25 14.53; O 6.64 8.76 15.31; C 8.61 9.66 16.83; C 9.92 10.04 17.11; C 10.27 10.44 18.39; C 9.32 10.45 19.40; C 8.01 10.07 19.13; C 7.66 9.68 17.85; H 6.54 7.80 14.97", "O 0.31 13.07 14.46; P 0.61 11.79 15.23; O 1.27 10.74 14.36; O -0.72 11.34 15.92; C 1.70 11.86 16.67; C 2.98 11.32 16.58; C 3.77 11.22 17.72; C 3.31 11.68 18.94; C 2.02 12.21 19.04; C 1.22 12.27 17.91; H -1.51 11.58 15.37", "O 1.69 3.99 14.41; P 1.93 2.73 15.23; O 2.61 1.61 14.43; O 0.59 2.21 15.82; C 2.81 3.07 16.75; C 3.05 2.02 17.63; C 3.47 2.28 18.93; C 3.65 3.59 19.35; C 3.40 4.64 18.48; C 2.99 4.38 17.17; H -0.21 2.45 15.24", "O 5.42 2.31 14.46; P 5.71 0.96 15.13; O 6.64 0.09 14.32; O 4.39 0.14 15.33; C 6.33 1.24 16.79; C 6.02 0.33 17.80; C 6.39 0.58 19.11; C 7.06 1.75 19.43; C 7.42 2.64 18.43; C 7.07 2.38 17.11; H 3.58 0.69 15.05", "O 6.58 6.54 14.33; P 6.77 5.24 15.11; O 7.70 4.27 14.42; O 5.33 4.65 15.34; C 7.36 5.73 16.73; C 8.69 6.09 16.91; C 9.12 6.56 18.15; C 8.22 6.65 19.21; C 6.89 6.30 19.02; C 6.45 5.84 17.79; H 5.29 3.67 15.11", "O 12.17 9.17 14.36; P 12.62 7.97 15.17; O 13.23 6.85 14.34; O 11.36 7.52 16.01; C 13.86 8.27 16.42; C 15.18 7.88 16.16; C 16.15 7.97 17.14; C 15.81 8.44 18.41; C 14.51 8.84 18.68; C 13.54 8.76 17.69; H 10.53 7.70 15.50"], "atoms_of_the_face_that_they_are_bonded_to": "Ti 0.03 -0.02 12.44; Ti 2.66 1.36 12.35; Ti 12.02 9.36 12.38; Ti 1.36 10.66 12.37; Ti 6.69 -0.03 12.35; Ti 9.34 1.33 12.38; Ti 0.01 6.67 12.37; Ti 8.01 10.69 12.33; Ti 10.69 12.03 12.39; Ti 12.04 2.68 12.38; Ti 1.36 4.04 12.39; Ti 6.65 6.69 12.29; Ti 9.33 8.02 12.39; Ti 5.35 2.63 12.34; Ti 7.99 4.01 12.40; Ti 10.67 5.35 12.42"}, "notes_on_the_results": {"doubts": ["The program warned of the cell with 7 molecules (density in vacuum).", "The program warned of the cell with 8 molecules (density in vacuum).", "The program warned of the cell with 9 molecules (density in vacuum).", "The program warned of the layer with a hole (density in vacuum)."]}, "run_times": ["search for a layer's packing with the learned potential PET-MAD and D3(BJ), 10 runs (176 to 320 atoms): 615 to 1,710 s each on 32 vCPUs (AMD EPYC, Intel Xeon).", "r²SCAN+rVV10 relaxation, with the learned potential PET-MAD choosing the steps, 2 runs (160 atoms): 127 to 405 s each on 16 vCPUs (AMD EPYC, Intel Xeon).", "r²SCAN+rVV10 single point, with a search for lower electronic states, 8 runs (160 to 256 atoms): 949 to 2,419 s each on 16 vCPUs (AMD EPYC, Intel Xeon).", "anneals by molecular dynamics, and relaxations with a learned potential, and not DFT, 9 runs (176 to 304 atoms): 129 to 269 s each on one shared H100.", "r²SCAN+rVV10 start of a relaxation, with the learned potential PET-MAD choosing the steps, 30 runs (176 to 256 atoms): 208 to 1,285 s each on 16 vCPUs (AMD EPYC, Intel Xeon).", "r²SCAN+rVV10 start of a relaxation, with the learned potential PET-MAD choosing the steps, 15 runs (272 to 304 atoms): 154 to 1,084 s each on 32 vCPUs (AMD EPYC, Intel Xeon).", "r²SCAN+rVV10 single point, with a search for lower electronic states, 7 runs (160 to 304 atoms): 860 to 10,274 s each on 32 vCPUs (AMD EPYC, Intel Xeon).", "r²SCAN+rVV10 relaxation of a molecule in the DFT code, with the learned potential PET-MAD choosing the steps, 2 runs (2 to 17 atoms): 11 to 45 s each on 8 vCPUs (AMD EPYC, Intel Xeon).", "r²SCAN+rVV10 single point of a molecule in the DFT code, with a search for lower electronic states, 2 runs (2 to 17 atoms): 20 to 147 s each on 8 vCPUs (AMD EPYC, Intel Xeon).", "search for a layer's weakest molecule with the learned potential PET-MAD and D3(BJ) (288 atoms): 308 s on 16 vCPUs (AMD EPYC).", "r²SCAN+rVV10 relaxation, with the learned potential PET-MAD choosing the steps (272 atoms): 1,845 s on 32 vCPUs (Intel Xeon).", "rev-vdW-DF2 single point, with a search for lower electronic states, 7 runs (160 to 256 atoms): 434 to 2,302 s each on 16 vCPUs (AMD EPYC, Intel Xeon).", "optB88-vdW single point, with a search for lower electronic states, 7 runs (160 to 256 atoms): 566 to 3,639 s each on 16 vCPUs (AMD EPYC, Intel Xeon).", "RPBE single point, with a search for lower electronic states, 7 runs (160 to 256 atoms): 500 to 1,552 s each on 16 vCPUs (AMD EPYC, Intel Xeon).", "rev-vdW-DF2 single point, with a search for lower electronic states, 4 runs (272 to 304 atoms): 210 to 603 s each on 32 vCPUs (AMD EPYC).", "optB88-vdW single point, with a search for lower electronic states, 4 runs (272 to 304 atoms): 453 to 1,383 s each on 32 vCPUs (AMD EPYC, Intel Xeon).", "RPBE single point, with a search for lower electronic states, 4 runs (272 to 304 atoms): 408 to 1,006 s each on 32 vCPUs (AMD EPYC, Intel Xeon).", "rev-vdW-DF2 single point of a molecule in the DFT code, with a search for lower electronic states, 2 runs (2 to 17 atoms): 18 to 35 s each on 8 vCPUs (AMD EPYC).", "optB88-vdW single point of a molecule in the DFT code, with a search for lower electronic states, 2 runs (2 to 17 atoms): 16 to 66 s each on 8 vCPUs (AMD EPYC, Intel Xeon).", "RPBE single point of a molecule in the DFT code, with a search for lower electronic states, 2 runs (2 to 17 atoms): 9 to 80 s each on 8 vCPUs (AMD EPYC, Intel Xeon)."]}